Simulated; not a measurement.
{"material": "amorphous Ba₀.₉Hf₀.₁O₁.₁ on Ge", "family": "amorphous insulators on silicon, germanium and other cubic channels", "design": {"channel": "Ge", "host": "Ba", "guest": "Hf", "share": 0.1, "nitrogen": 0}, "what": "one periodic stack of amorphous Ba₀.₉Hf₀.₁O₁.₁ and Ge(001), with two interfaces", "formula": "Ba47Hf5Ge88O73", "method": "A stack is periodic, with two abrupt interfaces on Ge(001), and has no native oxide, interlayer, hydrogen or fixed charge. The insulator has just enough extra anions to take the electrons of the faces' cut bonds. The insulator was melted and quenched between the faces by the learned potential PET-MAD, with every mass set to 25 u, under restraints that keep the channel whole, its back bonds free of anions, the anions apart and the film unpolarised. Then r²SCAN relaxed it for up to about eight steps at one k-point, with the channel's inner planes held, and lined up the two sides by the potentials at their atoms. The insulator's edges are medians over 6 cells of the glass alone, which PET-MAD quenched and r²SCAN relaxed. They are from PBE0 with 1/ε∞ of exact exchange, in one snapshot of PET-MAD's zero-point and 300 K vibrations. The channel's edges are HSE06's at r²SCAN's lattice, with the valence edge raised as spin–orbit coupling raises r²SCAN's. The code is our DFT code, but for the channel's lattice and spin–orbit shift and the glass's ε∞, which are VASP's.", "check_against_measurements": {"summary": "This method failed its check, against internal photoemission from one group on 12 channels and photoemission from seven groups on silicon. Between channels, a change in the insulator's conduction edge over the channel's valence edge was 0.68 eV off (root mean square), where 0.5 was allowed and predicting no change gives 0.70. A change of insulator was 0.69 eV off for electrons, against 0.64, and 0.87 for holes, against 0.92. Without silica, both were about twice as far off as predicting no change. Against internal photoemission, the conduction edges of insulators other than silica lay 0.5 eV too low on silicon, on average, and 0.5 eV too high on germanium. Barriers for holes were 0.7 eV too high on average, and Al₂O₃'s and HfO₂'s on silicon 0.9 to 2.3 eV too high. Nine of the alloy channels weren't compared, SiGe among them. The channel's gap, which the barrier for electrons subtracts, is unchecked, as are the density, the permittivity and the bonds.", "properties": {}}, "caveats": ["The potential feels no long-range field, and it sets where the ions near the interface end up, and so the interface's dipole. Melting eight pairs again in r²SCAN moved their mean barriers by up to 0.7 eV, and the standard errors leave that out.", "A stack has a gap if r²SCAN gives it over 0.3 eV at its one k-point. The others are averaged in, and the mean is unsound if they are the majority.", "By our own rule, a cell is partly crystallised if its cations' strongest Bragg peak is over half a perfect crystal's. Glassy ones have 0.15 to 0.4 of it, and some lie between.", "The hybrid's gaps of these glasses can miss those of real films by about 2 eV either way. Silica's is 9.9 eV against a measured 8.9 (Afanas'ev and Stesmans, 2000)."], "this_stack": {"electron_barrier_ev": 1.926, "hole_barrier_ev": 1.559, "r2scan_gap_at_one_k_point_ev": 0.915}, "mean_of_all_stacks": {"electron_barrier_ev": 1.924, "hole_barrier_ev": 1.56, "percent_with_a_gap": 90.0}, "partly_crystallised": false, "strongest_bragg_peak_of_the_cations": 0.258, "mean_atom_of_the_channel_faces": {"bonds_to_insulator_anions": 2.0, "bonds_to_insulator_cations": 0.0, "bonds_along_the_face": 0.0, "share_with_under_four_bonds": 0.0}, "largest_force_left_ev_angstrom": 0.376, "quench_ps": 13.8, "structure_from_learned_potential": {"lattice_angstrom": [[11.361, 0.0, 0.0], [0.0, 11.361, 0.0], [0.0, 0.0, 38.738]], "sites_fractional": [["Ge", 0.0212, 0.0142, 0.366], ["Ge", 0.2424, 0.2234, 0.3652], ["Ge", 0.967, 0.4601, 0.3711], ["Ge", 0.2678, 0.7715, 0.3664], ["Ge", 0.4858, 0.9708, 0.3755], ["Ge", 0.7554, 0.2573, 0.3632], ["Ge", 0.5232, 0.5141, 0.3708], ["Ge", 0.7259, 0.7294, 0.3658], ["Ge", 0.1243, 0.3731, 0.3324], ["Ge", 0.3898, 0.1133, 0.333], ["Ge", 0.1263, 0.8726, 0.3294], ["Ge", 0.3798, 0.6234, 0.3327], ["Ge", 0.6249, 0.3809, 0.3296], ["Ge", 0.874, 0.1186, 0.3297], ["Ge", 0.6155, 0.8717, 0.3315], ["Ge", 0.8731, 0.6151, 0.3328], ["Ge", 0.9998, 0.2483, 0.2941], ["Ge", 0.2536, 0.001, 0.2942], ["Ge", 0.9967, 0.7452, 0.295], ["Ge", 0.2496, 0.5011, 0.2955], ["Ge", 0.4999, 0.2499, 0.2949], ["Ge", 0.7451, 0.9952, 0.2945], ["Ge", 0.4972, 0.7477, 0.2936], ["Ge", 0.7504, 0.5009, 0.293], ["Ge", 0.125, 0.125, 0.2566], ["Ge", 0.375, 0.375, 0.2566], ["Ge", 0.125, 0.625, 0.2566], ["Ge", 0.375, 0.875, 0.2566], ["Ge", 0.625, 0.125, 0.2566], ["Ge", 0.875, 0.375, 0.2566], ["Ge", 0.625, 0.625, 0.2566], ["Ge", 0.875, 0.875, 0.2566], ["Ge", 0.0, 0.0, 0.22], ["Ge", 0.25, 0.25, 0.22], ["Ge", 0.0, 0.5, 0.22], ["Ge", 0.25, 0.75, 0.22], ["Ge", 0.5, 0.0, 0.22], ["Ge", 0.75, 0.25, 0.22], ["Ge", 0.5, 0.5, 0.22], ["Ge", 0.75, 0.75, 0.22], ["Ge", 0.125, 0.375, 0.1833], ["Ge", 0.375, 0.125, 0.1833], ["Ge", 0.125, 0.875, 0.1833], ["Ge", 0.375, 0.625, 0.1833], ["Ge", 0.625, 0.375, 0.1833], ["Ge", 0.875, 0.125, 0.1833], ["Ge", 0.625, 0.875, 0.1833], ["Ge", 0.875, 0.625, 0.1833], ["Ge", 0.0, 0.25, 0.1466], ["Ge", 0.25, 0.0, 0.1466], ["Ge", 0.0, 0.75, 0.1466], ["Ge", 0.25, 0.5, 0.1466], ["Ge", 0.5, 0.25, 0.1466], ["Ge", 0.75, 0.0, 0.1466], ["Ge", 0.5, 0.75, 0.1466], ["Ge", 0.75, 0.5, 0.1466], ["Ge", 0.125, 0.125, 0.11], ["Ge", 0.375, 0.375, 0.11], ["Ge", 0.125, 0.625, 0.11], ["Ge", 0.375, 0.875, 0.11], ["Ge", 0.625, 0.125, 0.11], ["Ge", 0.875, 0.375, 0.11], ["Ge", 0.625, 0.625, 0.11], ["Ge", 0.875, 0.875, 0.11], ["Ge", 0.0005, 0.0006, 0.0718], ["Ge", 0.2495, 0.2514, 0.0716], ["Ge", 0.9967, 0.5049, 0.0729], ["Ge", 0.2537, 0.7467, 0.073], ["Ge", 0.4959, 0.0052, 0.0739], ["Ge", 0.7542, 0.2475, 0.0735], ["Ge", 0.4985, 0.5021, 0.0718], ["Ge", 0.7495, 0.7516, 0.0719], ["Ge", 0.125, 0.384, 0.0365], ["Ge", 0.3778, 0.1283, 0.0348], ["Ge", 0.1311, 0.8735, 0.0373], ["Ge", 0.3779, 0.6294, 0.0332], ["Ge", 0.6297, 0.3738, 0.0384], ["Ge", 0.8804, 0.1307, 0.0343], ["Ge", 0.6219, 0.8836, 0.038], ["Ge", 0.8764, 0.6307, 0.034], ["Ge", 0.9859, 0.2826, 0.9985], ["Ge", 0.2683, 0.9817, 0.0003], ["Ge", 0.0261, 0.7385, 0.9986], ["Ge", 0.2308, 0.5201, 0.9978], ["Ge", 0.5253, 0.2388, 0.0003], ["Ge", 0.7304, 0.0208, 0.0012], ["Ge", 0.4867, 0.7824, 0.999], ["Ge", 0.7611, 0.4844, 0.0007], ["Ba", 0.6165, 0.746, 0.4559], ["O", 0.8355, 0.1906, 0.4733], ["O", 0.4624, 0.2587, 0.8199], ["Hf", 0.1227, 0.6739, 0.8184], ["Ba", 0.6388, 0.0737, 0.5078], ["O", 0.3883, 0.109, 0.8902], ["O", 0.5781, 0.4271, 0.7312], ["O", 0.6505, 0.1446, 0.876], ["O", 0.9915, 0.7977, 0.958], ["O", 0.9445, 0.1338, 0.8233], ["Ba", 0.479, 0.5372, 0.9363], ["Ba", 0.9901, 0.7366, 0.4216], ["O", 0.6134, 0.6563, 0.8016], ["O", 0.279, 0.7267, 0.8029], ["Ba", 0.0118, 0.0608, 0.7656], ["O", 0.4609, 0.6254, 0.8763], ["Ba", 0.7665, 0.9381, 0.6079], ["O", 0.2432, 0.38, 0.473], ["Ba", 0.9159, 0.7984, 0.5241], ["O", 0.5537, 0.7511, 0.9597], ["O", 0.5413, 0.9725, 0.4168], ["O", 0.8873, 0.9285, 0.7221], ["O", 0.6986, 0.8349, 0.8876], ["Ba", 0.9665, 0.3597, 0.8332], ["O", 0.6769, 0.202, 0.3975], ["Ba", 0.1824, 0.1052, 0.851], ["O", 0.6343, 0.0577, 0.6487], ["Hf", 0.1229, 0.9182, 0.6037], ["O", 0.0471, 0.948, 0.5591], ["O", 0.0278, 0.3239, 0.5487], ["Ba", 0.4533, 0.5925, 0.7616], ["O", 0.2625, 0.8126, 0.6047], ["Ba", 0.2555, 0.8708, 0.4615], ["O", 0.1548, 0.2528, 0.7178], ["Ba", 0.5332, 0.8047, 0.8398], ["Ba", 0.0701, 0.0885, 0.6804], ["O", 0.4845, 0.2382, 0.478], ["O", 0.8673, 0.3463, 0.3857], ["O", 0.9961, 0.8756, 0.6353], ["Ba", 0.326, 0.9051, 0.7542], ["O", 0.4199, 0.7764, 0.4911], ["O", 0.0392, 0.2502, 0.9572], ["O", 0.7617, 0.3953, 0.7998], ["Ba", 0.3191, 0.4818, 0.851], ["O", 0.1765, 0.0699, 0.622], ["O", 0.4497, 0.0759, 0.7228], ["Ba", 0.0144, 0.7755, 0.6944], ["O", 0.918, 0.5884, 0.5489], ["O", 0.6989, 0.5207, 0.9608], ["O", 0.8387, 0.5128, 0.7274], ["Ba", 0.681, 0.0457, 0.7128], ["O", 0.2241, 0.067, 0.7883], ["Ba", 0.0615, 0.4544, 0.7364], ["O", 0.6264, 0.6242, 0.3857], ["O", 0.3523, 0.8891, 0.3845], ["Ba", 0.571, 0.9762, 0.9225], ["O", 0.2672, 0.4652, 0.9571], ["Ba", 0.2466, 0.4958, 0.414], ["Ba", 0.0261, 0.1995, 0.4393], ["Ba", 0.3491, 0.2216, 0.7585], ["O", 0.9845, 0.7704, 0.8054], ["O", 0.4734, 0.464, 0.4106], ["Hf", 0.498, 0.2193, 0.8676], ["O", 0.4194, 0.5524, 0.6501], ["Ba", 0.9516, 0.4471, 0.5984], ["Ba", 0.2908, 0.5809, 0.5989], ["Ba", 0.4522, 0.8122, 0.5552], ["O", 0.7782, 0.7929, 0.4036], ["O", 0.0622, 0.7213, 0.4804], ["O", 0.183, 0.9182, 0.7035], ["O", 0.1665, 0.4024, 0.618], ["Ba", 0.6232, 0.5446, 0.6707], ["O", 0.4915, 0.7391, 0.72], ["Ba", 0.0151, 0.487, 0.502], ["Ba", 0.6612, 0.3584, 0.4494], ["Ba", 0.7806, 0.7611, 0.7672], ["O", 0.4033, 0.2365, 0.626], ["O", 0.1336, 0.6409, 0.8692], ["O", 0.7224, 0.4468, 0.6179], ["Ba", 0.9344, 0.1382, 0.5334], ["O", 0.771, 0.9594, 0.9614], ["Hf", 0.3251, 0.2358, 0.4591], ["Ba", 0.6227, 0.2465, 0.6101], ["O", 0.1252, 0.6274, 0.9817], ["Ba", 0.8783, 0.9122, 0.85], ["O", 0.6294, 0.1297, 0.9831], ["O", 0.075, 0.9489, 0.8888], ["Ba", 0.407, 0.0487, 0.6582], ["O", 0.4852, 0.3021, 0.9616], ["O", 0.8699, 0.381, 0.9839], ["O", 0.7827, 0.2286, 0.7411], ["Ba", 0.326, 0.7296, 0.678], ["O", 0.2859, 0.2621, 0.408], ["O", 0.9879, 0.9781, 0.4091], ["Ba", 0.2294, 0.2404, 0.5813], ["O", 0.7147, 0.9308, 0.802], ["O", 0.1796, 0.5927, 0.7032], ["Ba", 0.7183, 0.1487, 0.807], ["Ba", 0.2743, 0.2377, 0.9375], ["O", 0.444, 0.5918, 0.5552], ["O", 0.8542, 0.429, 0.8862], ["Ba", 0.7635, 0.0139, 0.4262], ["Ba", 0.2934, 0.3769, 0.6696], ["O", 0.7373, 0.1116, 0.5642], ["Ba", 0.7715, 0.7332, 0.9388], ["O", 0.1752, 0.3326, 0.8805], ["O", 0.1124, 0.5115, 0.8008], ["O", 0.3756, 0.8816, 0.9818], ["Ba", 0.1909, 0.7958, 0.9149], ["O", 0.6365, 0.5429, 0.4884], ["O", 0.2228, 0.1066, 0.4716], ["O", 0.0176, 0.5014, 0.4123], ["O", 0.7459, 0.9013, 0.485], ["O", 0.1164, 0.1368, 0.3771], ["Ba", 0.9872, 0.0272, 0.9424], ["Ba", 0.4203, 0.5411, 0.4955], ["Ba", 0.728, 0.3101, 0.9251], ["Hf", 0.7373, 0.3944, 0.7492], ["O", 0.6588, 0.7923, 0.5737], ["O", 0.2121, 0.7177, 0.4056], ["Ba", 0.0501, 0.4687, 0.9175], ["Ba", 0.6792, 0.5761, 0.5598], ["O", 0.2018, 0.0278, 0.9624], ["Ba", 0.6649, 0.514, 0.8489], ["O", 0.5219, 0.3721, 0.8896]]}, "structure_after_r2scan": {"lattice_angstrom": [[11.361, 0.0, 0.0], [0.0, 11.361, 0.0], [0.0, 0.0, 38.738]], "sites_fractional": [["Ge", 0.0241, 0.0171, 0.3658], ["Ge", 0.2418, 0.2274, 0.3641], ["Ge", 0.9758, 0.4663, 0.3686], ["Ge", 0.2665, 0.7738, 0.3648], ["Ge", 0.4881, 0.9707, 0.3718], ["Ge", 0.7611, 0.2627, 0.3628], ["Ge", 0.5261, 0.5173, 0.3687], ["Ge", 0.7288, 0.7328, 0.364], ["Ge", 0.1273, 0.374, 0.3306], ["Ge", 0.3886, 0.1166, 0.3326], ["Ge", 0.1279, 0.8771, 0.3284], ["Ge", 0.3792, 0.6245, 0.3318], ["Ge", 0.6276, 0.3809, 0.329], ["Ge", 0.875, 0.1193, 0.3299], ["Ge", 0.6187, 0.8717, 0.3293], ["Ge", 0.876, 0.6188, 0.3318], ["Ge", 1.0, 0.2482, 0.2936], ["Ge", 0.2552, 0.0037, 0.2932], ["Ge", 0.9991, 0.748, 0.2941], ["Ge", 0.2511, 0.5019, 0.2942], ["Ge", 0.5009, 0.2507, 0.2942], ["Ge", 0.7476, 0.9972, 0.2935], ["Ge", 0.4976, 0.7478, 0.2926], ["Ge", 0.7519, 0.5025, 0.2924], ["Ge", 0.125, 0.125, 0.2566], ["Ge", 0.375, 0.375, 0.2566], ["Ge", 0.125, 0.625, 0.2566], ["Ge", 0.375, 0.875, 0.2566], ["Ge", 0.625, 0.125, 0.2566], ["Ge", 0.875, 0.375, 0.2566], ["Ge", 0.625, 0.625, 0.2566], ["Ge", 0.875, 0.875, 0.2566], ["Ge", 0.0, 0.0, 0.22], ["Ge", 0.25, 0.25, 0.22], ["Ge", 0.0, 0.5, 0.22], ["Ge", 0.25, 0.75, 0.22], ["Ge", 0.5, 0.0, 0.22], ["Ge", 0.75, 0.25, 0.22], ["Ge", 0.5, 0.5, 0.22], ["Ge", 0.75, 0.75, 0.22], ["Ge", 0.125, 0.375, 0.1833], ["Ge", 0.375, 0.125, 0.1833], ["Ge", 0.125, 0.875, 0.1833], ["Ge", 0.375, 0.625, 0.1833], ["Ge", 0.625, 0.375, 0.1833], ["Ge", 0.875, 0.125, 0.1833], ["Ge", 0.625, 0.875, 0.1833], ["Ge", 0.875, 0.625, 0.1833], ["Ge", 0.0, 0.25, 0.1466], ["Ge", 0.25, 0.0, 0.1466], ["Ge", 0.0, 0.75, 0.1466], ["Ge", 0.25, 0.5, 0.1466], ["Ge", 0.5, 0.25, 0.1466], ["Ge", 0.75, 0.0, 0.1466], ["Ge", 0.5, 0.75, 0.1466], ["Ge", 0.75, 0.5, 0.1466], ["Ge", 0.125, 0.125, 0.11], ["Ge", 0.375, 0.375, 0.11], ["Ge", 0.125, 0.625, 0.11], ["Ge", 0.375, 0.875, 0.11], ["Ge", 0.625, 0.125, 0.11], ["Ge", 0.875, 0.375, 0.11], ["Ge", 0.625, 0.625, 0.11], ["Ge", 0.875, 0.875, 0.11], ["Ge", 0.0012, 0.9993, 0.0722], ["Ge", 0.2495, 0.2507, 0.0722], ["Ge", 0.997, 0.5029, 0.073], ["Ge", 0.253, 0.7461, 0.0733], ["Ge", 0.497, 0.0043, 0.0742], ["Ge", 0.7537, 0.2471, 0.0735], ["Ge", 0.4994, 0.5004, 0.0723], ["Ge", 0.7503, 0.7505, 0.0725], ["Ge", 0.1229, 0.3791, 0.0365], ["Ge", 0.3762, 0.1262, 0.0353], ["Ge", 0.1302, 0.8717, 0.037], ["Ge", 0.3758, 0.6251, 0.0339], ["Ge", 0.6274, 0.3715, 0.0378], ["Ge", 0.8789, 0.1268, 0.0345], ["Ge", 0.6226, 0.8812, 0.0387], ["Ge", 0.8746, 0.6273, 0.0341], ["Ge", 0.9845, 0.2763, 0.9983], ["Ge", 0.2694, 0.9794, 0.0003], ["Ge", 0.0251, 0.7337, 0.999], ["Ge", 0.2279, 0.5156, 0.9982], ["Ge", 0.5225, 0.2349, 0.9998], ["Ge", 0.7295, 0.0172, 0.001], ["Ge", 0.4861, 0.778, 0.0009], ["Ge", 0.7615, 0.4798, 0.0001], ["Ba", 0.6076, 0.7563, 0.4535], ["O", 0.8402, 0.2032, 0.4752], ["O", 0.491, 0.2326, 0.8162], ["Hf", 0.11, 0.6686, 0.8178], ["Ba", 0.6544, 0.0991, 0.5074], ["O", 0.3779, 0.0991, 0.887], ["O", 0.5852, 0.4143, 0.726], ["O", 0.6402, 0.1471, 0.8797], ["O", 0.9856, 0.7893, 0.9588], ["O", 0.9337, 0.1096, 0.8249], ["Ba", 0.4742, 0.5335, 0.937], ["Ba", 0.9832, 0.7386, 0.4214], ["O", 0.5764, 0.6225, 0.8069], ["O", 0.2726, 0.7121, 0.8072], ["Ba", 0.9842, 0.9935, 0.7674], ["O", 0.4009, 0.6522, 0.8868], ["Ba", 0.7764, 0.9465, 0.6063], ["O", 0.2428, 0.39, 0.4707], ["Ba", 0.9017, 0.8179, 0.5246], ["O", 0.5547, 0.7416, 0.9626], ["O", 0.5453, 0.9845, 0.4124], ["O", 0.851, 0.8746, 0.7226], ["O", 0.6808, 0.8287, 0.8896], ["Ba", 0.9704, 0.339, 0.8299], ["O", 0.6894, 0.2163, 0.3993], ["Ba", 0.1642, 0.0903, 0.85], ["O", 0.6297, 0.0456, 0.646], ["Hf", 0.1248, 0.9478, 0.6036], ["O", 0.0436, 0.9691, 0.5594], ["O", 0.045, 0.3539, 0.5516], ["Ba", 0.4454, 0.5726, 0.7573], ["O", 0.2752, 0.8564, 0.606], ["Ba", 0.2416, 0.8773, 0.4613], ["O", 0.1984, 0.2903, 0.7145], ["Ba", 0.5155, 0.7887, 0.8422], ["Ba", 0.0826, 0.1317, 0.6844], ["O", 0.4813, 0.2501, 0.4776], ["O", 0.878, 0.3513, 0.3823], ["O", 0.0012, 0.8923, 0.6339], ["Ba", 0.2904, 0.8868, 0.757], ["O", 0.4109, 0.7757, 0.4877], ["O", 0.035, 0.2411, 0.9572], ["O", 0.771, 0.3732, 0.7925], ["Ba", 0.3098, 0.4941, 0.8523], ["O", 0.1679, 0.1026, 0.6227], ["O", 0.4267, 0.0322, 0.7174], ["Ba", 0.0183, 0.784, 0.6913], ["O", 0.9173, 0.6091, 0.5487], ["O", 0.7017, 0.5141, 0.9599], ["O", 0.848, 0.4682, 0.718], ["Ba", 0.6619, 0.0029, 0.7106], ["O", 0.2154, 0.0563, 0.7882], ["Ba", 0.082, 0.4768, 0.7318], ["O", 0.6299, 0.6265, 0.383], ["O", 0.361, 0.8832, 0.3823], ["Ba", 0.5571, 0.9691, 0.9237], ["O", 0.265, 0.4595, 0.958], ["Ba", 0.2528, 0.5072, 0.4133], ["Ba", 0.0212, 0.2161, 0.4379], ["Ba", 0.3542, 0.1951, 0.7567], ["O", 0.9919, 0.7836, 0.8018], ["O", 0.4779, 0.4691, 0.4088], ["Hf", 0.4887, 0.211, 0.866], ["O", 0.4465, 0.5887, 0.6508], ["Ba", 0.9652, 0.4791, 0.6006], ["Ba", 0.302, 0.6209, 0.6028], ["Ba", 0.4679, 0.8306, 0.5504], ["O", 0.7762, 0.8001, 0.4016], ["O", 0.0586, 0.7348, 0.48], ["O", 0.1325, 0.9473, 0.7139], ["O", 0.1879, 0.4392, 0.6217], ["Ba", 0.6571, 0.5583, 0.6734], ["O", 0.5454, 0.7199, 0.7228], ["Ba", 0.0273, 0.5111, 0.5039], ["Ba", 0.6579, 0.3719, 0.4492], ["Ba", 0.7415, 0.7375, 0.7649], ["O", 0.4227, 0.2535, 0.6246], ["O", 0.1088, 0.6309, 0.8682], ["O", 0.743, 0.461, 0.6172], ["Ba", 0.9497, 0.1659, 0.536], ["O", 0.7692, 0.9579, 0.9611], ["Hf", 0.3235, 0.2452, 0.4575], ["Ba", 0.6453, 0.2548, 0.6138], ["O", 0.1248, 0.6239, 0.9826], ["Ba", 0.8658, 0.8965, 0.8514], ["O", 0.6265, 0.125, 0.984], ["O", 0.0695, 0.9329, 0.8884], ["Ba", 0.4048, 0.0557, 0.6505], ["O", 0.4838, 0.2934, 0.9604], ["O", 0.87, 0.3759, 0.9842], ["O", 0.7668, 0.1898, 0.7371], ["Ba", 0.3744, 0.7585, 0.682], ["O", 0.2874, 0.272, 0.406], ["O", 0.989, 0.9798, 0.4083], ["Ba", 0.2389, 0.2763, 0.584], ["O", 0.704, 0.9084, 0.8033], ["O", 0.2221, 0.6373, 0.7105], ["Ba", 0.7107, 0.1295, 0.8055], ["Ba", 0.2697, 0.2361, 0.9346], ["O", 0.4465, 0.6151, 0.5558], ["O", 0.8455, 0.4077, 0.8827], ["Ba", 0.7644, 0.0203, 0.4252], ["Ba", 0.3385, 0.3995, 0.6699], ["O", 0.7502, 0.1292, 0.5649], ["Ba", 0.7677, 0.7292, 0.9393], ["O", 0.1605, 0.3288, 0.879], ["O", 0.0951, 0.5105, 0.7978], ["O", 0.3785, 0.8792, 0.9832], ["Ba", 0.1997, 0.7745, 0.9113], ["O", 0.6324, 0.555, 0.4873], ["O", 0.2171, 0.1194, 0.4694], ["O", 0.0246, 0.5073, 0.4098], ["O", 0.7351, 0.9132, 0.4823], ["O", 0.1185, 0.1396, 0.3768], ["Ba", 0.9911, 0.0143, 0.9422], ["Ba", 0.4183, 0.5479, 0.4977], ["Ba", 0.7244, 0.2973, 0.9257], ["Hf", 0.742, 0.3609, 0.7423], ["O", 0.6766, 0.805, 0.5667], ["O", 0.204, 0.7262, 0.4036], ["Ba", 0.0348, 0.46, 0.9154], ["Ba", 0.6836, 0.5833, 0.5595], ["O", 0.2076, 0.0282, 0.9623], ["Ba", 0.6605, 0.4634, 0.8413], ["O", 0.4913, 0.3717, 0.8852]]}, "definitions": "The barrier for holes is the channel's valence edge less the insulator's, and that for electrons is the insulator's conduction edge less the channel's. By our own rule, the glass's valence edge passes over one filled level for every 20 anions, which in oxides usually puts it 0.2 to 0.7 eV under the highest, and with nitrogen can put it further. Its conduction edge passes over up to as many empty levels that are spread over fewer than ten atoms.", "run_times": ["r²SCAN and HSE06 on the channel's crystal in our DFT code (8 atoms): 44 s on 16 vCPUs (Intel Xeon).", "melt, quench and vibrations of the glass with PET-MAD, 6 runs (90 atoms): 1,474 to 1,768 s each on 4 vCPUs (AMD EPYC).", "r²SCAN relaxation of the glass in our DFT code, 6 runs (90 atoms): 145 to 684 s each on 16 vCPUs (AMD EPYC).", "levels of the glass in our DFT code, once with HSE06 and twice with dielectric-dependent PBE0, 6 runs (90 atoms): 370 to 619 s each on 16 vCPUs (AMD EPYC, Intel Xeon).", "melt and quench of the insulator on the channel with PET-MAD, 10 runs (213 atoms): 721 to 1,170 s each on 16 vCPUs (AMD EPYC).", "r²SCAN relaxation of the stack in our DFT code, 10 runs (213 atoms): 396 to 1,204 s each on 16 vCPUs (AMD EPYC, Intel Xeon)."]}